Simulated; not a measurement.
{"formula": "Sm2ThS5", "space_group": "Pnma", "property": "band gap", "method": {"name": "HSE06, without phonons or spin–orbit coupling, but for the values that name the coupling", "program": "our DFT code", "known_error": "In our tests on six semiconductors with 4f electrons in the core, HSE06's gap was narrower than the measured one, mostly an edge of absorption, by 0.35 eV on average and by up to 0.6."}, "notes": ["Real 4f levels can lie within the gap, and absorb light below it.", "The remaining notes are on the crystal's structure and ground state.", "Sm is calculated as trivalent, with its 4f electrons held in the core, so their moment and levels are left out. Its PAW file is pslibrary's, regenerated with an added f projector that was set by agreement with VASP.", "Sm's empty 4f level may really lie below the conduction band, and narrow the gap.", "The ground state's values with spin–orbit coupling are our DFT code's without it, plus the changes that VASP finds in r²SCAN, since our DFT code can't add it with our PAW files that hold 4f electrons in the core."], "structure": {"cell": {"a": 12.027, "b": 8.163, "c": 7.53}, "sites": [["Sm", "8d", 0.1791, 0.0013, 0.0139], ["Th", "4c", 0.4911, 0.25, 0.0777], ["S", "4c", 0.2179, 0.25, 0.2958], ["S", "4c", 0.3145, 0.25, 0.8246], ["S", "4c", 0.4993, 0.25, 0.4613], ["S", "8d", 0.1034, 0.0435, 0.6603]], "relaxed_in": "r²SCAN", "starting_structure": "a calculated one from the Materials Project"}, "values": {"band_gap_eV": 2.3, "gap_type": "direct", "valence_top_at": "Γ", "conduction_bottom_at": "Γ", "least_direct_gap_eV": 2.3, "band_gap_with_spin_orbit_eV": 2.21, "least_direct_gap_with_spin_orbit_eV": 2.21}, "ground_state": {"method": "r²SCAN", "program": "our DFT code", "energy_above_hull_meV_per_atom": 9, "band_gap_eV": 1.8, "band_gap_with_spin_orbit_eV": 1.71, "magnetic_order_without_4f_moments": "none"}, "notes_on_the_results": {"notes": ["The gap with spin–orbit coupling is HSE06's, less the 0.09 eV that the coupling takes from the gap in VASP's r²SCAN on this structure. That is only an estimate. The least direct gap with it is estimated in the same way. The coupling can't be added in our DFT code, since our PAW files with 4f electrons in the core are only scalar-relativistic."]}, "run_times": {"this_property": ["Our DFT code, HSE06 single point with band energies (32 atoms, 18 k-points, bands at 6 k-points): 8.4 min on 32 vCPUs (AMD EPYC)."]}}